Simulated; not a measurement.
{"formula": "AgGeS2", "space_group": "Pmn2_1", "property": "electric field gradients and quadrupole couplings", "method": {"name": "r²SCAN", "program": "dft", "known_error": "In our tests on 74 crystals, 83 quadrupole couplings of various elements lay typically 10% from the measured ones, and within 25% four times in five, though small ones can be far off."}, "notes": ["The gradients are for atoms at rest. Vzz is the tensor's principal value of largest size. A coupling is the size of eQVzz/h, for the isotope's tabulated quadrupole moment Q (Stone, IAEA, INDC(NDS)-0833, 2021). A site's number counts its element's sites in the structure's order."], "caution": "Some of these results are doubtful; see the notes after them.", "values": {"sites": {"Ag": {"Vzz_1e21_V_per_m2": -6.23, "asymmetry": 0.58}, "Ge": {"Vzz_1e21_V_per_m2": -12.3, "asymmetry": 0.2, "isotope": "73Ge", "quadrupole_coupling_size_MHz": 58.3, "highest_NQR_line_MHz": 9.69}, "S1": {"Vzz_1e21_V_per_m2": -13.3, "asymmetry": 0.83, "Vzz_axis": "towards a neighbouring Ag", "isotope": "33S", "quadrupole_coupling_size_MHz": 22.3, "highest_NQR_line_MHz": 12.4}, "S2": {"Vzz_1e21_V_per_m2": 10.6, "asymmetry": 0.46, "Vzz_axis": "towards a neighbouring Ge", "isotope": "33S", "quadrupole_coupling_size_MHz": 17.8, "highest_NQR_line_MHz": 9.19}}}, "structure": {"cell": {"a": 4.599, "b": 7.827, "c": 4.834}, "sites": [["Ag", "2a", 0, 0.1326, 0], ["Ge", "2a", 0, 0.6204, 0.0307], ["S", "2a", 0, 0.392, 0.3576], ["S", "2a", 0, 0.8546, 0.2871]], "relaxed_in": "r²SCAN", "starting_structure": "a calculated one from the Alexandria database"}, "ground_state": {"method": "r²SCAN", "program": "dft", "energy_above_hull_meV_per_atom": 104, "magnetic_order": "none"}, "notes_on_the_results": {"notes": ["By Löwdin's projections, S1's p orbital along the axis of Vzz holds 1.75 electrons, and the two across it 1.36 each on average; S2's p orbital along the axis of Vzz holds 1.34 electrons, and the two across it 1.72 each on average. These counts move charge from anions to cations, so they compare only between sites with like neighbours, and to about 0.03 electron. In our tests such counts followed large changes of a gradient, but not always those of about 10%.", "At Ag and Ge, a coarser mesh of k-points may change the gradient by up to a quarter, or by 0.04 × 10²¹ V/m² where it is small.", "Where the asymmetry is near 1, Vzz's sign and axis say little."]}, "run_times": {"this_property": ["r²SCAN single point with electric field gradients, 2 runs (8 atoms): 13 s (1,078 k-points) and 21 s (2,288 k-points) on 16 vCPUs (AMD EPYC).", "r²SCAN single point (8 atoms, 480 k-points): 36 s on 4 vCPUs (AMD EPYC).", "Together these used 11 vCPU-minutes."]}}